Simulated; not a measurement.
{"formula": "TiW7", "space_group": "Im-3m", "property": "thermal expansion", "method": {"name": "the quasi-harmonic approximation to first order (Grüneisen's relation), by finite displacements in r²SCAN", "program": "The DFT code for the forces and stresses, with our own scripts for the phonons and their sums", "known_error": "In our test of r²SCAN on 24 metals, mostly elements, the mean coefficient near 300 K was typically 10% from the measured one, and nine in ten were within 27%."}, "notes": ["The phonons are frozen waves at one special wavevector, in a supercell of 16 atoms, with the crystal pulled and pushed by up to 0.8%.", "The modes and the stiffness are kept as at 0 K, so above 300 K a real crystal's coefficient usually rises further than these do.", "The full quasi-harmonic approximation, which lets the crystal soften as it swells and here, as a simplification, takes each frequency as a straight line in the strain, is no surer than the first order.", "In our test, a finer set of wavevectors typically moved the Grüneisen parameter of a group of modes by under 0.1, but by up to 0.4, and its mean frequency by up to 6%.", "The listed modes are at the volume of 0 K, and their Grüneisen parameters are for pressure from all sides. A single mode's is less sure than a group's, above all at a low frequency.", "Left out are defects, melting and other changes of phase, and any anharmonicity beyond the modes' shift with strain.", "A mean coefficient is over the directions, and at one temperature unless a range is named. The bulk moduli are Reuss's bound. Those at 0 and 300 K are the static lattice's at those temperatures' volumes, so they have only the softening that comes from swelling. The modes are grouped by frequency, and their Grüneisen parameters are weighted by heat capacity. Those, the thermal pressures and any compliances are at the volume of 0 K with zero-point motion, and the mean coefficient is the thermal pressure over three times the modulus there.", "The values leave out spin–orbit coupling."], "values": {"mean_linear_expansion_at_300_K_1e-6_per_K": 4.7, "mean_linear_expansion_by_temperature_1e-6_per_K": {"100 K": 3.0, "200 K": 4.3, "300 K": 4.7, "400 K": 4.8, "500 K": 4.9, "700 K": 5.0, "1000 K": 5.1, "1300 K": 5.2}, "mean_linear_expansion_from_300_to_1000_K_1e-6_per_K": 5.0, "fully_quasi_harmonic_expansion_at_300_K_1e-6_per_K": 4.8, "electrons_part_of_expansion_1e-6_per_K": 0.1, "mean_gruneisen_parameter_at_300_K": 1.64, "mean_frequency_by_third_of_the_modes_cm-1": {"lowest": 127, "middle": 165, "highest": 233}, "gruneisen_parameter_by_third_of_the_modes": {"lowest": 1.3, "middle": 1.8, "highest": 1.9}, "part_of_mean_expansion_by_third_of_the_modes_1e-6_per_K": {"lowest": 1.3, "middle": 1.7, "highest": 1.7}, "thermal_pressure_at_300_K_MPa_per_K": 4.1, "zero_point_swelling_percent_of_volume": 0.19, "volume_at_300_K_Å3_per_atom": 15.89, "density_at_300_K_g_per_cm3": 17.43, "static_bulk_modulus_GPa": 291, "bulk_modulus_at_0_K_GPa": 289, "bulk_modulus_at_300_K_GPa": 286, "heat_capacity_at_constant_pressure_at_300_K_J_per_K_mol_atoms": 23.9, "specific_heat_at_300_K_J_per_g_K": 0.143, "electrons_part_of_heat_capacity_J_per_K_mol_atoms": 0.3, "calculated_wavevectors": [{"at": "N", "modes_as_cm-1_and_gruneisen_parameter": [[97, 1.5], [100, 1.1], [103, 1.6], [111, 1.0], [147, 1.4], [149, 1.2], [152, 1.1], [160, 1.5], [160, 1.8], [160, 1.8], [162, 2.0], [163, 1.7], [164, 1.3], [164, 1.8], [170, 2.21], [178, 1.44], [180, 1.28], [193, 2.22], [198, 2.29], [199, 2.11], [205, 2.17], [282, 1.49], [300, 1.58], [306, 1.62]]}]}, "structure": {"cell": {"a": 6.325}, "sites": [["Ti", "2a", 0, 0, 0], ["W", "6b", 0, 0.5, 0.5], ["W", "8c", 0.25, 0.25, 0.25]], "relaxed_in": "r²SCAN", "starting_structure": "an ordered model of a disordered alloy, made by putting other elements into a structure from the Materials Project or the Crystallography Open Database and relaxing it with the learned potential PET-OMat"}, "ground_state": {"method": "r²SCAN", "program": "dft", "energy_above_hull_meV_per_atom": 7, "magnetic_order": "none"}, "notes_on_the_results": {"notes": ["The wavevectors were chosen by the learned potentials PET-OMAD and PET-MAD, which give 5.2 and 5.2 × 10⁻⁶/K for the mean coefficient, on structures that the potentials relaxed and DFT didn't. In our tests such a set typically missed a denser one's mean coefficient by 1%, and one time in ten by 4%.", "No mode at these wavevectors has a negative Grüneisen parameter.", "In DFT the crystal has no imaginary mode at the wavevectors that were calculated for these numbers, near the volume that zero-point motion gives it. The electrons are smeared by 0.25 eV, which can hide an instability that comes from states near the Fermi level. The crystal is stable throughout the zone in the learned potentials PET-OMAD, PET-MAD and PET-OMat, on structures that the potentials relaxed and DFT didn't.", "A separate calculation of its harmonic spectrum, by frozen waves, found no imaginary mode at its own wavevectors.", "The remaining notes are on the crystal's structure and ground state.", "The crystal lies 7 meV per atom above another structure of this formula, one from OQMD in space group P4/mmm."]}, "run_times": {"this_property": ["The learned potential PET-OMAD, relaxation, and quasi-harmonic phonons in supercells (8-atom unit cell): 1.9 min on 4 vCPUs (AMD EPYC).", "The learned potential PET-MAD, relaxation, and quasi-harmonic phonons in supercells (8-atom unit cell): 2.6 min on 4 vCPUs (AMD EPYC).", "The learned potential PET-OMat, relaxation, and quasi-harmonic phonons in supercells (8-atom unit cell): 1.9 min on 4 vCPUs (AMD EPYC).", "r²SCAN single point, 6 runs (8 atoms, 9×9×9 k-mesh): 10 to 14 s each on 4 vCPUs (AMD EPYC), summing to 68 s.", "r²SCAN single point, 8 runs (16 atoms, 108 k-points): 18 to 24 s each on 16 vCPUs (AMD EPYC), summing to 2.9 min.", "Together these used 76 vCPU-minutes."]}}